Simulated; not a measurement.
{"formula": "LiCo(CO3)2·4H2O", "space_group": "Cc", "property": "magnetic ground state among collinear orders", "method": {"name": "r²SCAN+U+rVV10 (U = 2.3 eV on Co)", "program": "dft", "known_error": "On oxides and halides with a U in our tests, it told rightly whether a magnet has a net moment or is an antiferromagnet in 158 of 184, missed measured ordered moments by 0.3 μB on average, and gave an order to 10 of 11 that really have none. Its competing phases and elements may have used any of our builds. Put on one zero, their energies agreed within 0.13 meV per atom in nine of ten, but about one magnetic run in fifty ended in another state."}, "notes": ["In a compound of low-spin Fe, Co or Ni without moments, the gap in r²SCAN+U+rVV10 can be too wide as well as too narrow."], "caution": "Some of these results are doubtful; see the notes after them.", "values": {"magnetic_order": "none", "kind_of_order_is_decided_in_this_method": true, "net_moment_μB_per_formula_unit": 0.0, "list_of_orders": [{"order": "spins opposed in all of the Co–Co pairs at 4.99 Å and none at 9.29 Å (3.0 μB on Co)", "energy_meV_per_magnetic_atom": -20}, {"order": "spins opposed in all of the Co–Co pairs at 4.99 Å and all at 9.29 Å (3.0 μB on Co)", "energy_meV_per_magnetic_atom": -20}, {"order": "spins opposed in all of the Co–Co pairs at 4.99 Å and half at 9.29 Å (3.0 μB on Co)", "energy_meV_per_magnetic_atom": -20}, {"order": "spins opposed in half of the Co–Co pairs at 4.99 Å and none at 9.29 Å (3.0 μB on Co)", "energy_meV_per_magnetic_atom": -10.3}, {"order": "parallel spins (3.0 μB on Co)", "energy_meV_per_magnetic_atom": 0}]}, "structure": {"cell": {"a": 7.697, "b": 6.359, "c": 17.898, "beta": 85.31}, "sites": [["Li", "4a", -0.0361, 0.0242, -0.0077], ["Co", "4a", 0.1465, 0.3032, 0.7492], ["H", "4a", 0.0468, 0.4015, 0.997], ["H", "4a", 0.1139, 0.0568, 0.3694], ["H", "4a", 0.2436, 0.5047, 0.5915], ["H", "4a", 0.1365, -0.0392, 0.1036], ["H", "4a", 0.23, 0.2728, 0.0539], ["H", "4a", 0.267, 0.0673, 0.5301], ["H", "4a", 0.4203, 0.4136, 0.8636], ["H", "4a", 0.449, 0.1392, 0.4246], ["C", "4a", 0.3919, 0.4927, 0.7144], ["C", "4a", 0.4024, 0.0061, 0.2834], ["O", "4a", 0.01, 0.1109, 0.3978], ["O", "4a", 0.2631, 0.0922, 0.8031], ["O", "4a", 0.323, 0.3621, 0.6697], ["O", "4a", 0.1647, 0.0107, 0.0524], ["O", "4a", 0.3057, 0.5055, 0.7793], ["O", "4a", 0.2471, 0.4238, 0.0432], ["O", "4a", 0.4918, -0.0119, 0.2198], ["O", "4a", 0.4673, 0.1419, 0.3274], ["O", "4a", 0.5292, 0.4057, 0.1948], ["O", "4a", 0.4449, 0.1678, 0.4786]], "relaxed_in": "r²SCAN+U+rVV10 (U = 2.3 eV on Co)", "starting_structure": "a calculated one from the Alexandria database"}, "ground_state": {"method": "r²SCAN+U+rVV10", "program": "dft", "energy_above_hull_meV_per_atom": 29}, "notes_on_the_results": {"notes": ["By their coarse meshes of k-points, the list's energies can be several meV off.", "The crystal's relaxation moved far from the starting structure.", "This is the lowest state found from 14 collinear starts. The list's distances and energies, per Co, are from rougher runs with fewer k-points, on one structure close to the final one. With the two compared states relaxed and with the full k-points, this state lies 353 meV per Co below parallel spins. Of the final runs with clear moments, the lowest is antiferromagnetic, with moments of up to 2.9 μB, and lies 303 meV per Co above the ground state. The list leaves out further states, from 0.0 up."]}}